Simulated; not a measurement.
{"formula": "Mn2GaN", "space_group": "C2/m", "property": "orbital make-up of the electronic states", "method": {"name": "r²SCAN, with Löwdin's projections of the states", "program": "our DFT code", "known_error": "In our tests on 61 crystals, our DFT code and VASP agreed within 0.05 eV on a centre and 1 point on a share nine times in ten, but another choice of orbitals often changes a share by 10 to 60% of itself, and typically moves a centre by 0.1 eV, or by 0.3 for an early metal's d and 0.7 for a metal's p."}, "notes": ["Our DFT code projects the states on free atoms' orbitals, made orthogonal by Löwdin's method, and our own script averages over energy, so counts and shares are approximate.", "A shell's centre is the mean energy of the middle 80% of its filled states, over all its element's atoms, and its marks are the means around their 10% and 90% points. Its count includes its share of the bonds, so a formally empty shell has one too.", "What a shell has below the lowest energy that is counted, as in the 2s bands of N, O and F, is left out, so its count can be short.", "Energies are from the Fermi level, and states are counted down to −12 eV, or −17 for Ga 4s. A shell may have gaps between its marks, so its centre is a mean and needn't be a level. Weight in a distant band can pull a mark far out, and the centre too.", "Densities of states are of both spins, and are converged to about 5%, except beside narrow peaks and in dips. Those at the Fermi level are averaged over about 0.1 eV, so beside a steep edge they take in its tail.", "The rest of the states lies in shells that aren't named, such as most elements' outer s, or in no orbital, as between the atoms. Most metals' empty p shells aren't projected on, so their neighbours' counts and shares take in part of that weight.", "The remaining notes are on the crystal's structure and ground state.", "r²SCAN can give a metal moments that are too large, or that the real one lacks, and can choose the wrong order.", "r²SCAN's large moments on Mn made several metals' volumes over 5% too large in our tests."], "values": {"filled_shells": {"Mn 3d": {"electrons_per_atom": 5.5, "centre_eV": -3.19, "lower_mark_eV": -6.2, "upper_mark_eV": -1.0}, "Ga 4s": {"electrons_per_atom": 1.2, "centre_eV": -6.64, "lower_mark_eV": -10.1, "upper_mark_eV": -1.9}, "Ga 4p": {"electrons_per_atom": 2.4, "centre_eV": -3.85, "lower_mark_eV": -8.4, "upper_mark_eV": -1.0}, "N 2p": {"electrons_per_atom": 4.3, "centre_eV": -5.86, "lower_mark_eV": -7.7, "upper_mark_eV": -2.2}}, "states_at_the_fermi_level_per_eV_per_atom": 0.42, "mean_states_per_eV_per_atom_in_ranges_from_the_fermi_level": {"−1.5 to 0 eV": 0.43, "−0.3 to 0 eV": 0.46, "0 to 0.3 eV": 0.44, "0 to 1.5 eV": 0.49}, "shares_at_the_fermi_level_percent": {"Mn 3d": 64, "Ga 4p": 13, "N 2p": 11, "Ga 4s": 6, "the rest": 6}, "states_at_the_fermi_level_per_eV_per_atom_of_its_element": {"Mn 3d": 0.53, "Ga 4s": 0.11, "Ga 4p": 0.21, "N 2p": 0.18}}, "structure": {"cell": {"a": 5.032, "b": 2.9, "c": 6.801, "beta": 104.99}, "sites": [["Mn", "4i", 0.2333, 0, 0.6734], ["Ga", "2a", 0, 0, 0], ["N", "2d", 0, 0.5, 0.5]], "relaxed_in": "r²SCAN", "starting_structure": "a calculated one from the Alexandria database"}, "ground_state": {"method": "r²SCAN", "program": "our DFT code", "energy_above_hull_meV_per_atom": 37, "magnetic_order": "antiferromagnetic"}, "notes_on_the_results": {"notes": ["Within 1.5 eV of the Fermi level the density of states, per eV and atom and averaged over about 0.1 eV, is highest (0.68) at the upper end of that range. Within 1.5 eV of the Fermi level it is lowest (0.34) at −0.65 eV.", "The remaining notes are on the crystal's structure and ground state.", "The crystal's structure is within 0.1 Å of space group R-3m.", "The crystal's relaxation began in space group R3m with 4 atoms in the primitive cell, and didn't keep that symmetry."]}, "run_times": {"this_property": ["Our DFT code, r²SCAN single point with density of states (8 atoms, 504 k-points, 3,220-point k-mesh for the density of states, spin-polarised): 53 s on 16 vCPUs (Intel Xeon)."]}}